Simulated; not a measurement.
{"material": "amorphous Hf₉₅La₅ oxide", "family": "amorphous high-κ oxides", "design": {"base": "Hf", "second": "La", "second_percent": 5, "third": null, "third_percent": 0, "fourth": null, "fourth_percent": 0, "nitrogen": 0}, "nominal_atomic_percent": {"Hf": 31.93, "La": 1.68, "O": 66.39}, "method": "One cell of this glass, which learned potentials quenched from the melt and DFT then relaxed. One cell's values scatter about the glass's. Springs kept the hot anions from pairing. So fast a quench leaves more disorder than a real glass has, and the composition may really crystallise or unmix. VASP then calculated the cells in r²SCAN+rVV10 at one k-point, without spin. A cell counts as relaxed if no force is over 0.15 eV/Å. A learned potential proposes how the ions follow a strain or a field, and directions in which it slides are pinned. That can leave one cell's modulus a fifth too high. The moduli are Voigt's averages, an upper bound. Neighbours are counted within 1.32 times the cation's usual distance to its three nearest anions, and their means are over the cations. The mean bond length averages each kind of bond's median. The formation energy is from the elements' crystals and molecules, whose runs had their own cutoff and k-meshes, with no correction. The electrons' responses are plain r²SCAN's. The spectrum is of independent electrons on a finer mesh, with the empty bands raised by HSE06's shift. Tauc's line is fitted where α is 30,000 to 200,000 per cm, and no gap is given where it ends well below the cells' lowest transitions. The index is at 633 nm, from ε∞ in a finite field, with that spectrum's dispersion.", "check_against_measurements": {"summary": "Against measurements on dense films and bulk glasses of oxides and oxynitrides, this method's mean error, and its root-mean-square error in a change, were: density 1% low and 5% (45 cases); Young's modulus 18% low and 21% (29 cases); index 1% high and 3% (34 cases); dielectric constant κ 3% low and 37% (76 cases); Tauc gap 13% low and 23% (31 cases, and 1 with no value). Over amorphous materials of all sorts, they were 1% high and 2% for 50 bond lengths, and 1% high and 13% for 53 coordination numbers. No formation energy or thermal conductivity was compared.", "properties": {"density": {"bar": "met", "least_change_taken_as_resolved": "12%"}, "Young's modulus": {"bar": "missed, with an error in a change of 21% (23% among films), against a bar of 11% and 64% for predicting no change", "least_change_taken_as_resolved": "26%"}, "refractive index": {"bar": "missed, with an error in a change of 4.1% among films, against a bar of 3.5% and 19% for predicting no change", "least_change_taken_as_resolved": "7%"}, "dielectric constant κ": {"bar": "missed, with an error in a change of 37% (45% among films), against a bar of 15% and 90% for predicting no change", "least_change_taken_as_resolved": "57%"}, "Tauc gap": {"bar": "missed, with an error in a change of 23%, against a bar of 9% and 39% for predicting no change", "least_change_taken_as_resolved": "26%"}, "mean bond length": {"bar": "missed, with an error in a change of 2.7% among films, against a bar of 2% and 22% for predicting no change", "least_change_taken_as_resolved": "4%"}, "mean coordination number": {"bar": "missed, with an error in a change of 13% (15% among films), against a bar of 10% and 69% for predicting no change", "least_change_taken_as_resolved": "17%"}}}, "atoms_in_the_cell": {"Hf": 32, "La": 2, "O": 67}, "density_g_per_cm3": 8.988, "youngs_modulus_gpa": 132.979, "mean_coordination": 6.147, "mean_bond_length_angstrom": 2.11, "formation_energy_ev_per_atom": -3.72, "static_dielectric_constant": 19.134, "refractive_index": 2.067, "tauc_gap_ev": 5.437, "bulk_modulus_gpa": 127.225, "shear_modulus_gpa": 50.151, "electronic_dielectric_constant": 4.15, "hse06_gap_between_levels_at_gamma_ev": 5.376, "failures": [], "structure_from_the_learned_potential": {"cubic_cell_side_angstrom": 10.957, "positions_angstrom": {"Hf": [[9.689, 5.339, 9.741], [4.933, 1.537, 0.913], [2.009, 0.018, 5.632], [4.136, 5.279, 6.791], [1.641, 10.638, 1.869], [2.492, 4.162, 1.842], [7.471, 0.555, 8.112], [10.38, 2.191, 7.738], [7.893, 2.707, 10.523], [0.053, 2.057, 0.409], [7.33, 8.399, 9.905], [4.193, 2.161, 7.983], [9.114, 10.888, 4.968], [5.632, 7.824, 1.69], [2.661, 7.115, 0.497], [5.983, 10.571, 4.145], [2.007, 8.046, 8.012], [5.691, 5.368, 3.686], [1.698, 0.367, 8.935], [3.492, 8.278, 4.211], [0.165, 5.191, 6.771], [3.928, 2.692, 4.297], [2.274, 4.443, 9.413], [0.179, 2.291, 4.127], [4.498, 9.946, 10.298], [10.463, 8.315, 1.086], [7.389, 5.876, 7.771], [0.645, 6.097, 3.518], [5.705, 5.324, 10.653], [5.476, 8.376, 7.126], [9.858, 8.671, 7.785], [7.998, 10.783, 1.298]], "La": [[7.515, 3.128, 5.571], [8.493, 7.301, 4.518]], "O": [[6.983, 6.937, 0.294], [8.771, 7.204, 8.899], [0.782, 1.594, 2.265], [10.78, 1.337, 9.483], [4.418, 7.894, 10.848], [10.198, 7.37, 2.789], [6.657, 7.196, 3.263], [4.596, 0.87, 4.578], [4.884, 9.246, 5.483], [9.127, 1.893, 4.2], [5.993, 3.25, 0.171], [7.203, 7.536, 6.605], [9.026, 1.513, 0.942], [2.297, 2.457, 8.828], [3.221, 0.563, 7.293], [2.413, 9.971, 3.707], [10.623, 10.192, 1.849], [8.046, 10.169, 3.31], [4.687, 6.43, 5.159], [3.797, 10.734, 1.054], [3.626, 2.422, 2.072], [2.908, 9.551, 9.183], [2.097, 1.902, 4.721], [9.041, 1.012, 6.782], [9.638, 3.729, 0.011], [8.432, 9.766, 8.63], [0.152, 0.265, 4.709], [0.508, 9.47, 8.619], [10.48, 6.692, 10.856], [4.26, 4.32, 8.768], [3.934, 3.307, 6.238], [5.891, 9.63, 8.679], [5.863, 3.327, 4.03], [2.146, 5.138, 7.268], [4.464, 1.049, 9.852], [0.865, 4.059, 3.248], [10.878, 3.254, 6.044], [7.202, 0.786, 10.26], [7.178, 10.696, 5.817], [3.875, 7.268, 7.528], [9.17, 5.003, 7.499], [10.348, 5.811, 5.043], [1.975, 7.001, 4.517], [1.418, 3.537, 0.193], [8.779, 9.113, 0.312], [0.201, 4.267, 8.752], [7.569, 4.782, 9.705], [1.531, 8.732, 0.907], [1.519, 5.968, 1.684], [6.071, 1.763, 7.427], [6.328, 0.781, 2.122], [6.318, 9.516, 0.476], [6.111, 4.702, 6.915], [6.062, 6.889, 8.922], [3.724, 7.339, 2.367], [5.558, 5.531, 1.664], [9.614, 9.101, 5.875], [8.452, 2.392, 8.63], [0.726, 0.754, 7.163], [0.219, 7.106, 7.509], [2.22, 9.064, 6.267], [3.612, 4.584, 3.499], [1.529, 0.577, 0.032], [7.527, 5.184, 4.63], [5.084, 9.261, 3.017], [2.064, 6.595, 9.579], [3.509, 5.07, 0.183]]}}, "structure_relaxed_by_dft": {"cubic_cell_side_angstrom": 10.927, "positions_angstrom": {"Hf": [[9.67, 5.328, 9.712], [4.929, 1.525, 0.927], [2.102, 0.056, 5.567], [4.116, 5.256, 6.762], [1.672, 10.622, 1.836], [2.45, 4.126, 1.84], [7.476, 0.567, 8.101], [10.392, 2.17, 7.722], [7.877, 2.716, 10.502], [0.042, 2.021, 0.413], [7.306, 8.385, 9.888], [4.195, 2.161, 7.977], [9.107, 10.855, 4.94], [5.605, 7.802, 1.684], [2.643, 7.09, 0.485], [5.923, 10.592, 4.127], [2.0, 8.021, 7.971], [5.684, 5.312, 3.674], [1.708, 0.349, 8.897], [3.487, 8.234, 4.215], [0.157, 5.174, 6.731], [3.914, 2.665, 4.295], [2.256, 4.422, 9.389], [0.169, 2.29, 4.108], [4.489, 9.919, 10.268], [10.439, 8.329, 1.064], [7.367, 5.864, 7.767], [0.632, 6.103, 3.505], [5.662, 5.29, 10.62], [5.466, 8.349, 7.127], [9.825, 8.642, 7.764], [8.007, 10.752, 1.313]], "La": [[7.572, 3.115, 5.596], [8.461, 7.293, 4.483]], "O": [[6.948, 6.904, 0.287], [8.743, 7.186, 8.896], [0.838, 1.61, 2.254], [10.749, 1.289, 9.465], [4.406, 7.871, 10.815], [10.19, 7.415, 2.784], [6.62, 7.132, 3.246], [4.348, 0.74, 4.587], [4.898, 9.205, 5.474], [9.085, 1.868, 4.163], [5.968, 3.228, 0.177], [7.198, 7.525, 6.588], [8.989, 1.542, 0.963], [2.288, 2.452, 8.795], [3.255, 0.545, 7.296], [2.396, 9.907, 3.663], [10.564, 10.253, 1.737], [8.027, 10.086, 3.308], [4.677, 6.39, 5.125], [3.793, 10.689, 1.075], [3.62, 2.399, 2.081], [2.906, 9.498, 9.153], [2.053, 1.994, 4.767], [9.052, 0.981, 6.773], [9.624, 3.728, 0.012], [8.406, 9.741, 8.617], [0.181, 0.263, 4.675], [0.503, 9.451, 8.587], [10.476, 6.698, 10.812], [4.26, 4.319, 8.762], [3.93, 3.281, 6.234], [5.878, 9.633, 8.653], [5.852, 3.244, 4.065], [2.133, 5.095, 7.237], [4.455, 1.044, 9.839], [0.816, 4.063, 3.219], [10.757, 3.25, 6.003], [7.191, 0.788, 10.263], [7.136, 10.789, 5.762], [3.855, 7.237, 7.485], [9.149, 5.009, 7.475], [10.295, 5.813, 5.018], [1.984, 6.94, 4.549], [1.394, 3.525, 0.182], [8.737, 9.089, 0.308], [0.196, 4.245, 8.71], [7.54, 4.773, 9.679], [1.531, 8.727, 0.9], [1.52, 5.956, 1.691], [6.08, 1.786, 7.433], [6.304, 0.774, 2.173], [6.294, 9.498, 0.487], [6.09, 4.705, 6.89], [6.032, 6.906, 8.879], [3.696, 7.321, 2.357], [5.524, 5.482, 1.655], [9.562, 9.07, 5.858], [8.457, 2.393, 8.611], [0.781, 0.779, 7.114], [0.208, 7.08, 7.488], [2.237, 9.063, 6.239], [3.588, 4.541, 3.504], [1.576, 0.6, 0.013], [7.515, 5.154, 4.616], [5.091, 9.219, 3.029], [2.055, 6.574, 9.533], [3.479, 5.048, 0.194]]}}, "run_times": ["melt and quench on the learned potential PET-MAD-S 1.6 (with VASP's single points, to correct its pressure), 5 runs (101 atoms): 5,408 to 8,003 s each on 4 vCPUs (AMD EPYC, Intel Xeon).", "r²SCAN+rVV10 relaxation in VASP, 6 runs (99 to 101 atoms): 269 to 3,070 s each on 16 vCPUs (AMD EPYC, Intel Xeon).", "r²SCAN response to a field in VASP, 4 runs (101 atoms): 1,286 to 3,532 s each on 16 vCPUs (AMD EPYC, Intel Xeon).", "r²SCAN+rVV10 force constants in VASP, 4 runs (101 atoms): 771 to 1,307 s each on 16 vCPUs (AMD EPYC, Intel Xeon).", "r²SCAN+rVV10 elastic constants in VASP, with no result: 1,615 s on 16 vCPUs (AMD EPYC).", "HSE06 levels in VASP, 4 runs (101 atoms): 266 to 381 s each on 16 vCPUs (AMD EPYC, Intel Xeon).", "r²SCAN optical spectrum in VASP, 4 runs (101 atoms): 659 to 1,231 s each on 16 vCPUs (AMD EPYC, Intel Xeon).", "r²SCAN+rVV10 elastic constants in VASP, 5 runs (99 to 101 atoms): 896 to 2,340 s each on 16 vCPUs (AMD EPYC, Intel Xeon).", "melt and quench on the learned potential PET-MAD-S 1.6 (99 atoms): 3,084 s on 4 vCPUs (Intel Xeon)."]}